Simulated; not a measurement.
{"formula": "Ca5Ge2As2", "space_group": "Cmce", "property": "orbital make-up of the electronic states", "method": {"name": "r²SCAN+rVV10, with Löwdin's projections of the states", "program": "our DFT code", "known_error": "In our tests on 61 crystals, our DFT code and VASP agreed within 0.05 eV on a centre and 1 point on a share nine times in ten, but another choice of orbitals often changes a share by 10 to 60% of itself, and typically moves a centre by 0.1 eV, or by 0.3 for an early metal's d and 0.7 for a metal's p."}, "notes": ["Our DFT code projects the states on free atoms' orbitals, made orthogonal by Löwdin's method, and our own script averages over energy, so counts and shares are approximate.", "A shell's centre is the mean energy of the middle 80% of its filled states, over all its element's atoms, and its marks are the means around their 10% and 90% points. Its count includes its share of the bonds, so a formally empty shell has one too.", "Energies are from the valence-band top, and states are counted down to −17 eV. A shell may have gaps between its marks, so its centre is a mean and needn't be a level. Weight in a distant band can pull a mark far out, and the centre too.", "The shares of the highest filled and the lowest empty state are means over any states that are degenerate with them. Those within 0.3 eV can differ, since a flatter band nearby can outweigh that state.", "The rest of the states lies in shells that aren't named, such as most elements' outer s, or in no orbital, as between the atoms. Most metals' empty p shells aren't projected on, so their neighbours' counts and shares take in part of that weight.", "The empty d shell of Ca is projected on for the shares, and not for the counts.", "The d shell of Ca is wide enough to take in part of the neighbours' states, so its weight in the filled states can be too high.", "The remaining notes are on the crystal's structure and ground state.", "r²SCAN+rVV10 can choose the wrong magnetic order, or give one to a crystal that really has none."], "caution": "The crystal's structure or ground state is in some doubt; see the notes after the results.", "values": {"filled_shells": {"Ge 4s": {"electrons_per_atom": 1.6, "centre_eV": -8.04, "lower_mark_eV": -9.8, "upper_mark_eV": -5.0}, "Ge 4p": {"electrons_per_atom": 3.6, "centre_eV": -1.87, "lower_mark_eV": -4.3, "upper_mark_eV": -0.4}, "As 4s": {"electrons_per_atom": 1.8, "centre_eV": -9.75, "lower_mark_eV": -10.1, "upper_mark_eV": -9.0}, "As 4p": {"electrons_per_atom": 4.9, "centre_eV": -1.63, "lower_mark_eV": -2.8, "upper_mark_eV": -0.7}}, "shares_within_0.3_eV_of_the_valence_band_top_percent": {"Ge 4p": 38, "Ca 3d": 29, "As 4p": 29, "the rest": 3}, "shares_within_0.3_eV_of_the_conduction_band_bottom_percent": {"Ge 4p": 49, "Ca 3d": 36, "As 4p": 10, "the rest": 5}, "shares_of_the_highest_filled_state_percent": {"As 4p": 44, "Ca 3d": 30, "Ge 4p": 25, "the rest": 1}, "shares_of_the_lowest_empty_state_percent": {"Ge 4p": 47, "Ca 3d": 37, "As 4p": 10, "the rest": 6}}, "structure": {"cell": {"a": 15.318, "b": 7.769, "c": 7.788}, "sites": [["Ca", "4a", 0, 0, 0], ["Ca", "16g", 0.1469, 0.1728, 0.3319], ["Ge", "8f", 0, 0.1094, 0.6103], ["As", "8d", 0.1962, 0, 0]], "relaxed_in": "r²SCAN+rVV10", "starting_structure": "a calculated one from the Alexandria database"}, "ground_state": {"method": "r²SCAN+rVV10", "program": "our DFT code", "energy_above_hull_meV_per_atom": 57, "magnetic_order": "antiferromagnetic"}, "notes_on_the_results": {"notes": ["The remaining notes are on the crystal's structure and ground state.", "In r²SCAN+rVV10, a gap as narrow as this crystal's is often half the real one, or less."]}, "run_times": {"this_property": ["Our DFT code, r²SCAN+rVV10 single point with density of states, 2 runs (36 atoms, 48 k-points, 196-point k-mesh for the density of states, spin-polarised): 5.8 to 6.7 min each on 16 vCPUs (AMD EPYC).", "Of these, the runs added for the analysis of the shells (methods run: r²SCAN+rVV10) used 92 vCPU-minutes.", "Of these, the runs added for the analysis of the band edges (methods run: r²SCAN+rVV10) used 1.8 vCPU-hours.", "A calculation may also rest on runs that weren't added for it."]}}